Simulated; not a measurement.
{"formula": "KCu3S2", "space_group": "C2/m", "property": "relaxed structure and ground state", "method": {"name": "r²SCAN", "program": "VASP 6.6.1", "in_general": "The crystal is relaxed with density functional theory in VASP, a plane-wave PAW code, using r²SCAN, a meta-GGA functional, with spin. DFT starts from a learned potential's guess (PET-MAD or PET-OMat) where that lies near the starting structure, and from the starting structure too where the guess goes far. A few collinear magnetic orders are tried wherever a moment survives, and the relaxation keeps the starting symmetry unless such an order lowers it. All this is at 0 K, for perfectly ordered crystals, without zero-point energy, spin–orbit coupling, a Hubbard U or long-range dispersion forces. VASP gives the energies, forces and stresses, and our own optimiser moves the atoms and the cell, with the stress corrected for the finite cutoff."}, "values": {"volume_Å3_per_atom": 17.73, "density_g_per_cm3": 4.59, "formation_energy_eV_per_atom": -0.58, "cohesive_energy_eV_per_atom": 3.64, "band_gap_eV": 0.79, "least_direct_gap_eV": 0.86, "magnetic_order": "none"}, "structure": {"cell": {"a": 14.512, "b": 3.868, "c": 8.241, "beta": 113.11}, "sites": [["K", "4i", 0.1337, 0, 0.0432], ["Cu", "4i", 0.0652, 0, 0.4116], ["Cu", "4i", 0.3102, 0, 0.5808], ["Cu", "4i", 0.4056, 0, 0.3607], ["S", "4i", 0.1936, 0, 0.6914], ["S", "4i", 0.4775, 0, 0.7589]], "relaxed_in": "r²SCAN", "starting_structure": "a measured one from the Crystallography Open Database", "before_relaxation": {"space_group": "C2/m", "cell": {"a": 14.773, "b": 3.946, "c": 8.182, "beta": 113.5}, "sites": [["K", "4i", 0.1346, 0, 0.0433], ["Cu", "4i", 0.0606, 0, 0.4021], ["Cu", "4i", 0.3116, 0, 0.5735], ["Cu", "4i", 0.4036, 0, 0.3564], ["S", "4i", 0.1953, 0, 0.6847], ["S", "4i", 0.4796, 0, 0.7605]]}}, "measured": ["Measured at an unlisted temperature: a = 14.773 Å, b = 3.946 Å, c = 8.182 Å and β = 113.50° (Zeitschrift für Naturforschung B 32, 11, 1977; COD 7221193). The relaxed volume is 2.7% smaller. In the measured cell, the relaxed fractional coordinates put every atom within 0.08 Å of its measured place."], "notes_on_the_results": {"notes": ["Relaxed KCu₃S₂: space group C2/m, 12 atoms in the primitive cell, 17.73 Å³ per atom, 4.59 g/cm³", "Neighbours: K has 7 S at 3.19 to 3.34 Å. Cu1 has 3 S at 2.33 Å and 7 Cu at 2.61 to 2.92 Å. Cu2 has 2 S at 2.21 and 2.29 Å (122° apart) and 5 Cu (2 at 2.60, 2 at 2.63 and 1 at 2.68 Å) [2 more S at 2.95 Å]. Cu3 has 3 S (1 at 2.27 and 2 at 2.35 Å) and 6 Cu at 2.61 to 2.92 Å [1 more S at 3.03 Å]. S1 has 4 Cu (1 at 2.21, 1 at 2.33 and 2 at 2.35 Å) and 3 K (2 at 3.24 and 1 at 3.34 Å). S2 has 4 Cu (1 at 2.27, 1 at 2.29 and 2 at 2.33 Å) and 4 K (2 at 3.19 and 2 at 3.33 Å) [SCu₄K₄ square antiprism]. The shortest K–Cu distance is 3.47 Å and K–K 3.66 Å.", "Formation energy: −0.580 eV per atom, from bcc K (space group Im-3m), fcc Cu (space group Fm-3m) and orthorhombic S₈ (space group Fddd).", "Magnetism: no moments survive from a start with parallel spins.", "Band gap (r²SCAN): 0.79 eV, indirect, from the zone-boundary point k = (1, 0, −0.5) to Γ. The least direct gap is 0.86 eV, at Γ. Here k is in the reciprocal axes of the conventional cell."]}, "run_times": {"this_calculation": ["VASP, r²SCAN single point (12 atoms, 24 k-points, spin-polarised, light settings): 2.5 min on 4 vCPUs (Intel Xeon).", "VASP, r²SCAN single point, 2 runs (12 atoms): 2.3 min (108 k-points) and 2.5 min (128 k-points) on 16 vCPUs (AMD EPYC).", "The learned potential PET-OMat, finite-difference Hessian to precondition DFT's relaxation (12 atoms): 10 s on 4 vCPUs (Intel Xeon).", "VASP, r²SCAN relaxation (12 atoms, 48 k-points, 4 steps): 3.5 min on 16 vCPUs (Intel Xeon).", "VASP, r²SCAN single point with band energies (12 atoms, 108 k-points, bands at 200 k-points): 7.4 min on 16 vCPUs (AMD EPYC).", "Together these used 4.4 vCPU-hours."]}}